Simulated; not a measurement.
{"material": "amorphous SiO₂/largely crystalline HfO₂ with an oxide layer of 50% Mg and 50% Ti", "family": "dipole layers between amorphous silica and largely crystalline hafnia", "design": {"dopant": "Mg", "codopant": "Ti", "share": 50}, "added_cations_1e14_per_cm2": {"Mg": 3.63, "Ti": 3.63}, "method": "Learned potentials made this structure. NEP89 quenched the two films, and PET-MAD relaxed them, and then, with every mass set to 25 u, melted the middle of the stack at 5000 K, held it at 3200 K for 4.5 ps, cooled it to 1400 K in 9 ps and then to 100 K, and relaxed it. r²SCAN at 500 eV (PAW, Γ point, dipole correction) then relaxed it for up to 12 steps, towards 0.12 eV/Å. Atoms tagged 0 stayed where the potentials put them, and those tagged 2 moved as one body. The undoped stacks' and crystalline oxides' values were calculated beforehand in the DFT code, with the same PAW files. A threshold shift is the vacuum step of a blank, which is the same stack with a layer of HfO₂, less this stack's.", "check_against_measurements": "This method missed its check: for six elements, differences between mean shifts were 0.32 V off, where 0.25 was allowed and predicting no change gives 0.44. That supports a large change's direction, and not its size. The other quantities are unchecked. Measured with Ti alone, in other stacks: about +0.25 V for 1 nm of its oxide (Maeng et al., Applied Physics Letters 96, 082905, 2010).", "limits": "There is no silicon channel, gate metal or fixed charge, and the layer was put at the interface by hand. The potentials have no explicit long-range electrostatics. PET-MAD's energies favour large dipoles more than r²SCAN's do, so it probably exaggerates differences between layers. The slab's free faces can set its gap. The melt's height is fixed by an assumed volume for each oxide, which the added thickness mostly repeats.", "note": "This is one small glass. Its step scatters from glass to glass by 0.6 to 1.2 V, depending on the layer, so only the mean of many is a prediction. A state's shares are as the DFT code divides it among the atoms, and another division would give other shares.", "zero_of_the_shifts": "The blank only adds HfO₂ to HfO₂, which should shift nothing, yet its vacuum step lies 0.26 ± 0.05 V from that of the stack with no layer, for an unknown cause. So the zero of these shifts is unsure by about that much, and those from the blank were mostly more negative than the measured ones. This layer's mean shift is negative from the blank and positive from the stack with no layer, so the calculation doesn't show which way it moves a threshold.", "threshold_shift_of_all_cells_V": {"mean": -0.203, "standard_error": 0.084, "cells": 128, "mean_from_the_stack_with_no_layer": 0.062}, "r2SCAN": {"vacuum_step_hafnia_less_silica_eV": -1.004, "slab_gap_eV": 3.137, "highest_filled_state_shares": {"O": 0.94, "Si": 0.0, "Hf": 0.05, "Ti": 0.0, "Mg": 0.0}, "lowest_empty_state_shares": {"O": 0.21, "Si": 0.01, "Hf": 0.01, "Ti": 0.76, "Mg": 0.01}, "threshold_shift_V": -0.023, "largest_force_left_eV_per_angstrom": 0.09, "dopants": {"Mg": {"effective_coordination_number": 4.24, "oxygen_bond_angstrom": 2.032, "share_of_its_oxygens_on_Si": 0.6, "share_of_its_oxygens_on_Hf": 0.53}, "Ti": {"effective_coordination_number": 4.6, "oxygen_bond_angstrom": 1.896, "share_of_its_oxygens_on_Si": 0.16, "share_of_its_oxygens_on_Hf": 0.74}}, "Si_O_Si_bridges": 43, "oxygens_on_one_Si": 10, "O_O_bonds": 0}, "structure_from_the_learned_potentials": {"cell_angstrom": [10.5, 10.5, 28.0], "elements": "O Si O Si O O O O O O Si O Si O O O O Si O Si O O O Si O O Si O O O O Si Si Si O O Si O Si O O O O O O O Si Si Si O Si O Si Si O Si O O O O Si O Si Si O O O O O O Si O O Hf O O O O O O O Hf O O Hf O O Hf Hf Hf Hf O O O O O Hf O O O O O Hf O Hf Hf Hf O Hf O Hf Hf O O O Hf O Hf Hf O O O O Hf O O O O O O Hf O O Hf O O Hf O O Hf Hf O O O O Ti O O O O Ti O O Mg O O O Mg Ti O Mg Ti O Mg", "tags": "10001100010110110101101110011001111100011100111000100111100001000000010011211212221112221112221121211221212112211211211221221222211222112112221111111111111111111111", "positions_angstrom": [[1.033, 3.13, 10.29], [8.499, 0.38, 6.42], [6.005, 5.307, 8.012], [9.253, 5.872, 6.955], [7.323, 4.736, 12.913], [6.799, 3.621, 10.059], [2.183, 1.842, 8.201], [8.112, 10.235, 7.863], [0.698, 2.908, 6.281], [5.948, 9.624, 9.851], [9.8, 2.844, 7.128], [8.184, 6.638, 11.146], [0.99, 1.874, 9.297], [5.594, 0.103, 7.394], [3.899, 4.103, 12.482], [8.32, 2.138, 11.52], [1.512, 9.627, 7.87], [5.2, 10.377, 11.143], [10.091, 1.973, 8.464], [9.358, 6.818, 9.951], [4.367, 4.219, 9.75], [7.318, 10.379, 5.408], [7.097, 1.285, 9.247], [3.796, 4.938, 11.099], [5.861, 1.33, 11.443], [7.854, 5.862, 6.123], [1.434, 7.113, 6.106], [9.68, 0.047, 11.847], [2.732, 8.608, 9.817], [1.994, 0.681, 5.84], [9.397, 4.352, 7.494], [10.412, 9.11, 11.806], [8.795, 1.098, 12.687], [0.829, 4.565, 11.03], [9.989, 8.43, 13.17], [3.65, 0.245, 10.881], [5.011, 2.874, 6.205], [5.503, 6.865, 5.905], [4.252, 7.87, 5.913], [10.044, 8.234, 10.453], [1.524, 9.298, 11.919], [1.184, 0.497, 10.104], [9.069, 6.907, 8.219], [4.816, 9.271, 5.197], [10.276, 5.506, 10.209], [2.248, 5.343, 10.868], [7.779, 6.261, 12.717], [2.5, 8.381, 8.261], [2.096, 2.129, 6.596], [8.59, 2.023, 6.398], [2.282, 9.95, 10.653], [5.71, 4.23, 5.624], [5.738, 3.947, 8.889], [9.616, 7.786, 14.59], [9.011, 6.338, 13.912], [7.026, 2.104, 10.593], [0.505, 4.259, 12.589], [1.685, 7.072, 7.726], [0.053, 6.23, 5.987], [9.991, 10.393, 6.114], [1.025, 9.971, 6.34], [6.622, 7.322, 13.244], [6.66, 10.376, 8.576], [6.28, 5.552, 6.412], [3.852, 8.416, 7.38], [5.303, 1.534, 5.323], [3.381, 3.003, 6.171], [5.571, 2.79, 7.75], [1.128, 8.597, 5.511], [9.3, 2.125, 13.836], [5.718, 0.02, 5.771], [2.946, 6.941, 5.42], [6.551, 4.762, 17.471], [8.26, 9.315, 17.215], [6.588, 9.114, 20.983], [10.22, 2.753, 17.073], [3.015, 10.265, 16.989], [6.585, 3.868, 20.984], [8.31, 2.557, 18.772], [8.338, 3.542, 22.795], [8.338, 8.793, 22.796], [4.836, 4.982, 21.278], [4.737, 7.692, 18.91], [1.391, 10.447, 19.088], [10.116, 1.224, 18.533], [10.086, 9.116, 20.98], [1.344, 1.099, 22.743], [8.336, 10.231, 21.27], [1.364, 3.943, 17.379], [3.049, 1.198, 18.66], [8.562, 4.05, 17.429], [10.09, 1.141, 20.789], [4.838, 1.099, 22.742], [3.084, 3.869, 20.985], [4.825, 5.196, 19.165], [9.061, 7.792, 18.334], [4.838, 10.23, 21.271], [1.27, 7.63, 18.586], [1.335, 3.54, 22.803], [6.479, 10.099, 17.666], [7.639, 0.355, 13.562], [6.587, 6.392, 20.793], [3.086, 7.646, 22.374], [8.39, 5.41, 19.128], [3.086, 2.393, 22.37], [4.835, 9.05, 17.346], [10.087, 2.395, 22.371], [1.38, 5.17, 19.137], [4.222, 1.312, 15.373], [1.332, 8.793, 22.797], [1.337, 4.98, 21.277], [1.379, 8.951, 17.103], [4.635, 10.428, 19.09], [3.089, 1.146, 20.783], [8.443, 10.494, 19.137], [3.095, 6.516, 18.701], [4.833, 3.54, 22.798], [6.473, 6.414, 18.65], [7.56, 1.901, 15.135], [10.09, 3.865, 20.984], [8.33, 1.103, 22.74], [1.427, 2.469, 18.794], [1.343, 6.352, 22.747], [1.336, 10.232, 21.27], [3.251, 4.999, 17.364], [3.091, 6.396, 20.79], [3.085, 9.12, 20.988], [10.086, 6.391, 20.793], [8.339, 6.351, 22.748], [10.203, 5.312, 17.293], [6.666, 1.322, 18.637], [6.585, 1.142, 20.784], [4.838, 8.789, 22.796], [6.588, 7.643, 22.375], [4.874, 2.558, 19.026], [8.229, 0.831, 16.593], [10.087, 7.648, 22.372], [3.21, 7.53, 16.764], [6.578, 7.744, 17.163], [6.585, 2.394, 22.368], [8.339, 4.981, 21.275], [4.837, 6.349, 22.752], [3.361, 2.478, 16.955], [6.033, 2.285, 16.859], [8.197, 3.778, 15.474], [4.817, 7.492, 12.686], [4.617, 6.364, 11.314], [4.722, 4.804, 15.279], [3.751, 7.02, 13.988], [2.857, 1.781, 14.187], [3.327, 5.821, 15.498], [5.151, 9.909, 15.379], [1.896, 4.661, 15.275], [6.66, 9.278, 14.165], [10.276, 10.104, 17.188], [8.357, 8.605, 15.244], [0.37, 7.87, 15.621], [2.206, 3.508, 13.584], [4.893, 3.723, 17.634], [5.199, 9.338, 12.4], [5.544, 4.02, 13.626], [10.139, 6.484, 18.802], [5.713, 2.205, 14.332], [9.273, 4.143, 13.75]]}, "structure_after_r2SCAN": {"cell_angstrom": [10.5, 10.5, 28.0], "elements": "O Si O Si O O O O O O Si O Si O O O O Si O Si O O O Si O O Si O O O O Si Si Si O O Si O Si O O O O O O O Si Si Si O Si O Si Si O Si O O O O Si O Si Si O O O O O O Si O O Hf O O O O O O O Hf O O Hf O O Hf Hf Hf Hf O O O O O Hf O O O O O Hf O Hf Hf Hf O Hf O Hf Hf O O O Hf O Hf Hf O O O O Hf O O O O O O Hf O O Hf O O Hf O O Hf Hf O O O O Ti O O O O Ti O O Mg O O O Mg Ti O Mg Ti O Mg", "tags": "10001100010110110101101110011001111100011100111000100111100001000000010011211212221112221112221121211221212112211211211221221222211222112112221111111111111111111111", "positions_angstrom": [[1.105, 3.13, 10.254], [8.499, 0.38, 6.42], [6.005, 5.307, 8.012], [9.253, 5.872, 6.955], [7.42, 4.629, 12.734], [6.804, 3.623, 10.062], [2.183, 1.842, 8.201], [8.112, 10.235, 7.863], [0.698, 2.908, 6.281], [6.005, 9.609, 9.849], [9.8, 2.844, 7.128], [8.268, 6.651, 11.087], [0.997, 1.869, 9.287], [5.594, 0.103, 7.394], [3.931, 4.022, 12.363], [8.438, 2.035, 11.377], [1.512, 9.627, 7.87], [5.26, 10.388, 11.119], [10.091, 1.973, 8.464], [9.431, 6.79, 9.897], [4.334, 4.167, 9.679], [7.318, 10.379, 5.408], [7.061, 1.315, 9.184], [3.812, 4.914, 11.024], [5.942, 1.329, 11.433], [7.854, 5.862, 6.123], [1.434, 7.113, 6.106], [9.71, -0.146, 11.745], [2.8, 8.642, 9.798], [1.994, 0.681, 5.84], [9.397, 4.352, 7.494], [10.56, 8.993, 11.702], [8.899, 0.979, 12.544], [0.878, 4.566, 10.969], [10.217, 8.143, 12.98], [3.728, 0.297, 10.822], [5.011, 2.874, 6.205], [5.503, 6.865, 5.905], [4.252, 7.87, 5.913], [10.229, 8.157, 10.327], [1.64, 9.319, 11.896], [1.222, 0.508, 10.109], [9.069, 6.907, 8.219], [4.816, 9.271, 5.197], [10.302, 5.446, 10.132], [2.278, 5.377, 10.82], [7.855, 6.167, 12.624], [2.5, 8.381, 8.261], [2.096, 2.129, 6.596], [8.59, 2.023, 6.398], [2.363, 9.993, 10.628], [5.71, 4.23, 5.624], [5.738, 3.947, 8.889], [9.796, 7.616, 14.428], [9.066, 6.2, 13.823], [7.082, 2.097, 10.546], [0.567, 4.219, 12.514], [1.685, 7.072, 7.726], [0.053, 6.23, 5.987], [9.991, 10.393, 6.114], [1.025, 9.971, 6.34], [6.68, 7.217, 13.133], [6.66, 10.376, 8.576], [6.28, 5.552, 6.412], [3.852, 8.416, 7.38], [5.303, 1.534, 5.323], [3.381, 3.003, 6.171], [5.571, 2.79, 7.75], [1.128, 8.597, 5.511], [9.461, 1.975, 13.673], [5.718, 0.02, 5.771], [2.946, 6.941, 5.42], [6.796, 4.574, 17.215], [8.533, 9.137, 16.983], [6.864, 8.889, 20.689], [10.477, 2.592, 16.779], [3.252, 10.141, 16.679], [6.862, 3.642, 20.69], [8.61, 2.387, 18.557], [8.615, 3.316, 22.501], [8.614, 8.567, 22.502], [5.112, 4.756, 20.984], [5.013, 7.474, 18.629], [1.674, 10.192, 18.768], [10.352, 1.064, 18.226], [10.363, 8.89, 20.685], [1.621, 0.874, 22.448], [8.613, 10.005, 20.975], [1.627, 3.752, 17.094], [3.313, 1.006, 18.379], [8.827, 3.861, 17.181], [10.366, 0.916, 20.494], [5.115, 0.874, 22.448], [3.36, 3.643, 20.691], [5.086, 4.989, 18.888], [9.323, 7.612, 18.08], [5.114, 10.004, 20.976], [1.522, 7.431, 18.337], [1.611, 3.314, 22.509], [6.753, 9.9, 17.428], [7.706, 0.271, 13.398], [6.863, 6.166, 20.499], [3.363, 7.42, 22.08], [8.662, 5.213, 18.841], [3.363, 2.167, 22.076], [5.105, 8.871, 17.093], [10.364, 2.17, 22.076], [1.637, 4.962, 18.844], [4.284, 1.09, 15.1], [1.609, 8.567, 22.503], [1.613, 4.754, 20.983], [1.621, 8.818, 16.908], [4.861, 10.194, 18.79], [3.366, 0.92, 20.488], [8.726, 10.297, 18.865], [3.348, 6.338, 18.43], [5.109, 3.314, 22.504], [6.739, 6.225, 18.365], [7.653, 1.746, 14.987], [10.366, 3.639, 20.69], [8.606, 0.877, 22.446], [1.679, 2.242, 18.495], [1.619, 6.126, 22.452], [1.612, 10.006, 20.975], [3.518, 4.836, 17.088], [3.368, 6.17, 20.496], [3.362, 8.894, 20.694], [10.363, 6.166, 20.499], [8.615, 6.126, 22.454], [10.453, 5.131, 17.003], [6.978, 1.137, 18.361], [6.862, 0.916, 20.49], [5.114, 8.564, 22.502], [6.864, 7.418, 22.08], [5.11, 2.353, 18.784], [8.458, 0.744, 16.458], [10.364, 7.422, 22.078], [3.428, 7.392, 16.528], [6.85, 7.557, 16.89], [6.861, 2.169, 22.074], [8.615, 4.756, 20.981], [5.114, 6.123, 22.458], [3.622, 2.328, 16.677], [6.314, 2.131, 16.666], [8.347, 3.599, 15.262], [4.883, 7.445, 12.548], [4.709, 6.291, 11.194], [4.971, 4.879, 14.97], [3.735, 6.995, 13.765], [2.904, 1.554, 13.936], [3.498, 5.715, 15.246], [5.379, 9.755, 15.165], [2.123, 4.455, 15.062], [6.843, 9.126, 13.978], [10.514, 9.966, 16.885], [8.571, 8.543, 14.992], [0.532, 7.674, 15.469], [2.273, 3.32, 13.395], [5.143, 3.551, 17.429], [5.253, 9.302, 12.323], [5.645, 3.89, 13.408], [10.408, 6.282, 18.52], [5.771, 2.11, 14.197], [9.357, 4.0, 13.574]]}, "run_times": ["melt and quench of 2 cells with the learned potential PET-MAD, 64 runs (164 atoms): 3,174 to 5,339 s each on 4 vCPUs (AMD EPYC, Intel Xeon).", "r²SCAN relaxation, 128 runs (164 atoms): 105 to 850 s each on 16 vCPUs (AMD EPYC, Intel Xeon).", "HSE06 single point, 4 runs (164 atoms): 424 to 1,184 s each on 16 vCPUs (AMD EPYC, Intel Xeon)."]}